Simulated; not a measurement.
{"formula": "Tl3Ga9O2S13", "space_group": "P-6", "property": "lattice thermal conductivity", "of": {"temperature_K": 600}, "method": {"name": "the phonons' Boltzmann equation with three-phonon, four-phonon and isotope scattering, and wave-like tunnelling between branches, on forces from r²SCAN", "program": "The DFT code, phono3py 4.13 and FourPhonon 1.3, with our own scripts for the force constants", "known_error": "In our tests near 300 K, some in PBEsol, crystals that were too anharmonic for this method or had imaginary modes came out at 0.3 to 4 times the measured value."}, "notes": ["The crystal is taken as perfectly ordered, and any mixing of its elements on one kind of site, as in a solid solution, would usually lower the conductivity, and greatly if their masses differ widely.", "An element's sites are numbered in the order in which the structure lists them.", "Wavevectors q are in the reciprocal axes of the conventional cell.", "The vibrations are calculated without spin–orbit coupling, which can shift them with such heavy atoms.", "The remaining notes are on the crystal's structure and ground state.", "The gap in r²SCAN is typically 20 to 30% too narrow, by our tests.", "With spin–orbit coupling a gap in r²SCAN is usually too narrow, so it needn't be nearer the real one than the gap without."], "caution": "Some of these results are doubtful; see the notes after them.", "structure": {"cell": {"a": 9.643, "c": 7.443}, "sites": [["Tl", "1a", 0, 0, 0], ["Tl", "1b", 0, 0, 0.5], ["Tl", "1c", "1/3", "2/3", 0], ["Ga", "3k", 0.072, 0.4566, 0.5], ["Ga", "6l", 0.4421, 0.2458, 0.2348], ["O", "2i", "2/3", "1/3", 0.2361], ["S", "1d", "1/3", "2/3", 0.5], ["S", "3j", 0.3616, 0.3337, 0], ["S", "3k", 0.3852, 0.3388, 0.5], ["S", "6l", 0.0222, 0.3176, 0.2453]], "relaxed_in": "r²SCAN", "starting_structure": "a calculated one from the Materials Project"}, "values": {"conductivity_W_per_m_K": null}, "ground_state": {"method": "r²SCAN", "program": "dft", "energy_above_hull_meV_per_atom": 7, "magnetic_order": "none"}, "notes_on_the_results": {"notes": ["The conductivity isn't settled, since at 600 K the calculated widths of its phonons are on average 26.7% of their frequencies, counting none as over 100%, and we trust this perturbation theory only up to 8%. Without four-phonon scattering, whose calculated rates are unsure once they are so high, the mean width would be 14.1%. The fitted force constants give no imaginary phonon.", "The solution itself came to 0.33 W/(m K), as a mean over directions. That and the figures below may be far off, and count as no values. In our tests, crystals that were too anharmonic mostly came out at 0.4 to 0.9 times their measured conductivities, but CuI at 4 times. The force constants were fitted to the forces in 52 randomly displaced supercells, with Born charges found by perturbation theory with r²SCAN.", "By direction, the solution came to 0.28 W/(m K) in the plane of a and b, and 0.43 along c.", "The heat capacity is 1.80 MJ/(m³ K). In displacements as large as classical thermal motion's, the cubic forces are 26% of the harmonic ones. The strongest bonds set that figure, which says little of a loosely held atom. Over all the modes, most of which carry little heat, the phonons' widths are on average 26.7% of their frequencies, and would be 14.1% without four-phonon scattering. Four-phonon collisions make 40% of the scattering of those that carry the heat.", "Half of the heat is carried by phonons below 146 cm⁻¹, and nine tenths below 372, in a spectrum that reaches 628 and whose widest gap runs from 404 to 595. Half is carried by free paths of over 0.42 nm, in modes that hold 5.2% of the heat capacity. Half is carried by phonons that are faster than 1.0 km/s, and half by those that live longer than 0.45 ps. These medians follow whichever modes still carry the heat, so more scattering can raise them.", "By frequency, in steps of 100 cm⁻¹ from zero, the shares of the heat are 34, 25, 28, 6, 0, 1 and 7%. By branch, counted from the lowest at each wavevector, the first 6 carry 1, 2, 0, 0, 0 and 1%, and the other 75 together 96%.", "These are the 8 modes with the largest shares of the heat on this mesh of 175 wavevectors, each with its number of equivalent wavevectors, its frequency, speed and lifetime, and their joint share: branch 46 at q = (1/5, 1/5, 2/7), ×12, 235 cm⁻¹, 1.6 km/s, 0.96 ps, 2.5%; branch 46 at q = (1/5, 0, 1/7), ×12, 228 cm⁻¹, 1.8 km/s, 0.76 ps, 2.3%; branch 46 at q = (1/5, 0, 2/7), ×12, 238 cm⁻¹, 1.5 km/s, 1.0 ps, 2.2%; branch 9 at q = (1/5, 0, 0), ×6, 30 cm⁻¹, 2.5 km/s, 0.39 ps, 2.1%; branch 46 at q = (2/5, 1/5, 2/7), ×12, 234 cm⁻¹, 1.6 km/s, 0.77 ps, 2.1%; branch 13 at q = (2/5, 0, 2/7), ×12, 68 cm⁻¹, 1.6 km/s, 0.77 ps, 1.9%; branch 46 at q = (1/5, 1/5, 1/7), ×12, 225 cm⁻¹, 1.5 km/s, 0.74 ps, 1.6%; branch 46 at q = (2/5, 0, 2/7), ×12, 235 cm⁻¹, 1.6 km/s, 0.62 ps, 1.6%. The modes nearest Γ also stand for the longer waves that the mesh misses, so their shares, and those of the lowest frequencies, depend on the mesh. The four-phonon rates are sampled at random, so the lifetime and share of a mode that is scattered mostly that way can be far off.", "It would be 21% higher without four-phonon scattering, 1% higher with one isotope of each element, and the same by relaxation times, which treat every collision as resisting the flow. Tunnelling between modes gives 84% of it, or 0.28 W/(m K), which is left out of the shares of the heat above. In grains of 100 nm, whose walls scatter every phonon, it is 0.33 W/(m K), or 100% as much. That includes 0.28 W/(m K) of tunnelling, which was calculated again with the walls' scattering added to the modes' widths. Of the heat in those grains, tunnelling aside, half is carried below 146 cm⁻¹ and nine tenths below 372, and the lowest three branches carry 3%. With tunnelling, the conductivity within such a grain is 0.28 W/(m K) along a, 0.28 along b and 0.43 along c. Tunnelling isn't calculated again for the mean values without four-phonon scattering and with one isotope of each element, but is held at 0.28 W/(m K).", "By the fitted force constants, the lowest optical mode at Γ is 17 cm⁻¹, moving the atoms mostly perpendicular to c, with 95% of its kinetic energy on Tl (42% on Tl2 and 36% on Tl3); and the lowest mode of the waves that double the cell, at M, is 10 cm⁻¹, moving the atoms mostly along c, with 60% of its kinetic energy on Tl (59% on Tl3) and 38% on S (35% on S1). Under 40 cm⁻¹ the fit can be off by tens of cm⁻¹, and can hide a weak instability. A mode can be low because its atoms are heavy, so these shares needn't show which atom is held most loosely.", "At 600 K its phonons are strongly damped. Heat then also shifts their frequencies, which is left out, and can change the value by a third or more.", "A separate calculation of its harmonic spectrum, by frozen waves, found no imaginary mode at its own wavevectors."]}, "run_times": {"this_property": ["Drawing of randomly displaced supercells: 2 s on 4 vCPUs (AMD EPYC).", "r²SCAN single point, 56 runs: from 6 s (81 atoms, 2 k-points) to 65 s (135 atoms, 4 k-points) on 16 vCPUs, summing to 14 min.", "r²SCAN DFPT permittivity and Born charges with their ground state (27 atoms, 36 k-points, further k-points of its own for the field's response): 44 s on 16 vCPUs (AMD EPYC).", "phono3py and FourPhonon, phonon Boltzmann transport with three-phonon scattering and randomly sampled four-phonon processes, after a fit of force constants to given forces (27 atoms, 175 three-phonon q-points): 3.7 min on 16 vCPUs (Intel Xeon).", "Together these used 4.9 vCPU-hours."]}}